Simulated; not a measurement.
{"film": "amorphous SnO₂", "defect": "a proton", "series": "Protons in whole cells of amorphous oxides, from film to film", "method": "Plane-wave PAW DFT in our DFT code, at the one k-point (¼, ¼, ¼) and at the film's own fixed lattice. r²SCAN found the structures, with the middle of a smooth cutoff at 330 eV in the searches and then at 540 eV. HSE06, DD-PBE0 and HISS are single points at those structures, at 510 eV. DD-PBE0 has 1/ε∞ = 0.259 of exact exchange, by the film's calculated ε∞, and HISS is a double range-separated hybrid. An even number of electrons was relaxed without spin, and then tested for a lower magnetic state in r²SCAN, but not in the hybrids. \"HSE06, relaxed\" has each structure converged again in HSE06. The search alone was at the k-point (½, ½, ½). A site is named by the metals about its O in the perfect film. The proton was relaxed from three starts on every O, and from more on the lower ones, with no anneal of the film. The hydride was relaxed in holes throughout the cell, and again about the lowest. A minimum or a hop wasn't kept if its atoms that move over 0.5 Å are 20 or more, and form a chain across the cell, and so join their own images. A glass can relax for good when it's disturbed. So at low or limiting minima the defect was undone and the film relaxed, and any gain of over 0.05 eV was added back there, and at each minimum that is nearer to that film than to the first. That test can miss a gain, so a low site may still owe some of its depth to one. It can also find a gain that a form hadn't taken, which puts that form too high. At −1, H was also searched throughout the cell as a hydroxyl beside two electrons that metals trap, mostly by drawing two metals together as the O between them made way, or by making room for a lone pair on any Sn, Sb or Ge. That search was at (¼, ¼, ¼), and passed over any form whose undoing left the glass itself lower. Each such form has its own correction for images. It had no hops, so how fast it arises is unknown. The table's energies are r²SCAN single points at 540 eV on the search's structures. An O's lowest minimum may also be one that the search for hops came upon, and the low sites were searched hardest. The cell's lowest were relaxed again at 540 eV. A formation energy has the Fermi level at the same method's conduction edge, with the atoms at rest, counts O from ½O₂ and H from ½H₂, and has Kumagai and Oba's correction for a charge's images, as the mean over the cell's converged structures at that charge. The level is the Fermi level at which the lowest forms that were found at the two charges tie, wherever they lie in the cell. It's counted from that edge, so one in the gap is negative. Lengths, charges and harmonic wavenumbers are r²SCAN's. A metal counts as bonded to O and to H within 2.6 and 2.35 Å for Sn. A bond to O is broken or made if it passes that by 0.15 Å on both sides.", "film's_making": "The film is modelled by 6 cubic and periodic cells of 156 atoms, with no surface and no hydrogen of their own. They're fully oxidised (Sn at +4), so no cation dopes them, and they have no carriers. A learned potential cooled each from a melt, at 30 K/ps from 1,900 to 700 K, at no pressure. r²SCAN relaxed the cells to zero pressure, though a cube keeps a shear stress, mostly of 1 to 2 GPa, and aged them: it put a vacancy (neutral, and +2) or a proton at each O, or a hydride beside each metal atom, relaxed, undid that and relaxed again, and kept forms that were over 0.04 eV lower with no O–O or metal–metal bond. A wider search can still find lower ones. A sputtered or ALD film isn't made so, and its structure may differ.", "known_errors": "The following tests are of the same methods in amorphous In–Ga–Zn oxides, and not in this film. In six cells of different compositions, r²SCAN's search for the proton went on with more starts at every O and about 70% more hops, which lowered the lowest site in one, by 0.06 eV. An anneal by a learned potential, of 32 ps at up to 900 K, then led to a deeper site in two, by 0.12 and 0.18 eV (9 and 15% of the long-range barrier), or in all six, by up to 0.5, if changes that span the cell count. None of those cells was of lowered density. Some of a site's depth in a hybrid may be a gain of the film's that r²SCAN lacks. The remaining tests were of defects at single sites in such films. Forms in five compositions were relaxed again in cells eight times as large, in r²SCAN at the lower cutoff and with no new search. Some bare vacancies then gave their electrons to the band, and fell by 0.4 to 1.5 eV (30% of r²SCAN's gap or more), so the small cell can hold forms that a film wouldn't. They were all three neutral ones whose filled level lay within 0.3 eV of the conduction edge, three of 13 from there to 0.7, and seven of nine at +1 within 0.6, but none of 13 deeper forms. With electrons kept at the defect, 39 levels moved by 0.05 eV (root mean square; 4% of that gap), and 81 formation energies by 0.06, but 20 others, in which more than five atoms move over 0.5 Å, by 0.18 (15%). At the same structures, 16 r²SCAN levels differed in VASP by 0.04 eV, and 40 formation energies by 0.07 (root mean squares; 3 and 5% of the gap). From each method's conduction edge, 29 levels lay on average 0.57 eV higher in r²SCAN than in the RPA with G₀W₀'s edge, and 0.40 higher in HSE06 (19 and 14% of G₀W₀'s gap). DD-PBE0's and HISS's differed from the RPA's by 2 and 5% of it (root mean squares), though their gaps are 17% wider. Those tests were made before the hydroxyl was searched at −1. With about twice the starts its energy stayed within 0.05 eV at 17 of 24 sites, fell at six, by up to 0.3 eV (about 25% of r²SCAN's gap), and rose at one, by 0.4. A site then also starts from the whole cell's other minima, which lowered about one in eight, by a median of 0.3 eV and up to 1.2. Others may be missed by as much. In cells eight times as large, 20 forms with two electrons trapped beside one H were relaxed again too. Five of the nine whose filled level lay over r²SCAN's conduction edge or within 0.3 eV of it gave them to the band, but none of 11 deeper ones. With their electrons kept, their levels moved by 0.05 eV (root mean square; 3% of r²SCAN's gap). With the hydroxyl, 13 r²SCAN levels differed in VASP by 0.02 eV (2% of the gap), and 11 lay on average 0.57 eV over the RPA's, HSE06's 0.36 over, DD-PBE0's 0.04 under and HISS's 0.06 over (19, 12, 1 and 2% of G₀W₀'s gap). The correction for images puts its whole charge at the H, which by a model of two point charges lowers its level by about 0.02 eV.", "lab_check": "Nothing that this method gives for defects in this film has been checked against measurements. Against six measured amorphous oxides with Sn or Mg, HSE06's gaps were on average 31% too narrow, and HISS's and DD-PBE0's 12 and 15% off (root mean squares). What follows is of the same method in oxides of In, Ga and Zn alone. We found no measured thermodynamic level or formation energy of this defect in an amorphous film, so those and their trends with composition are unchecked. r²SCAN and HSE06 make H a shallow donor in crystalline ZnO, In₂O₃ and β-Ga₂O₃, as H or muonium is observed to be, while DD-PBE0 and HISS put its (+1/−1) level 0.3 eV under β-Ga₂O₃'s conduction edge. In dense amorphous InGaZnO₄ each method makes the lowest H⁺ stabler than the lowest H⁻ up to the conduction edge, in all eight cells, and in HSE06 no neutral atom was stable at any of 58 sites, as measured carriers and muons imply. A hydroxyl beside two trapped electrons, which was searched after that check, is stabler than the cell's lowest H⁺ at the edge in one of them in DD-PBE0 and HISS, and in none in r²SCAN or HSE06. With no bar set, H⁻'s filled level there (at the 50 or so sites where it stood out from the valence band) was on average 27% shallower in HSE06 than a measured state that grows with H but may be OH's, and 3 to 6% deeper in HISS and DD-PBE0. Five of hydrogen's harmonic wavenumbers in crystalline ZnO and In₂O₃ were 5.3% from measured ones in r²SCAN (root mean square, with the stretches' anharmonicity taken out), which just misses our bar of 5%. HSE06's gap of amorphous InGaZnO₄ is 21% under measured ones, and DD-PBE0's and HISS's are 8 to 9% over.", "cell": {"name": "cell 4", "atoms": "Sn52 O104", "side_Å": 12.62, "film's_density_g/cm³": 6.41, "defects_per_cm³": "5e+20"}, "table_in_r²SCAN": {"columns": "the O and its metals; and at its lowest minimum, H's distances to that O and to the next in Å, the furthest move of an atom of the film in Å, and the energy. Energies are in eV, over the table's lowest.", "rows": ["52 Sn3 0.975 2.31 1.0 1.56", "53 Sn3 0.999 1.47 0.8 0.96", "54 Sn3 1.011 1.68 1.2 1.42", "55 Sn3 1.054 1.46 0.5 0.97", "58 Sn3 1.012 1.64 0.3 1.33", "59 Sn3 1.013 1.62 0.8 0.56", "60 Sn3 0.980 2.00 1.3 0.91", "61 Sn3 0.976 2.50 0.5 1.37", "62 Sn2 0.992 1.81 0.2 0.61", "63 Sn3 1.053 1.42 0.4 1.11", "64 Sn3 1.015 1.54 0.8 0.74", "65 Sn3 0.990 2.11 0.4 1.88", "66 Sn3 0.994 1.73 0.2 1.82", "67 Sn3 0.988 2.06 0.5 1.36", "68 Sn3 0.983 1.83 0.8 1.39", "69 Sn3 0.972 2.22 1.1 1.04", "70 Sn3 1.092 1.34 1.2 0.76", "71 Sn3 0.988 1.82 0.9 1.16", "73 Sn3 0.995 1.66 0.8 1.09", "74 Sn3 0.984 2.19 0.4 1.74", "75 Sn3 0.994 1.99 0.7 1.35", "76 Sn3 0.979 2.08 0.4 1.11", "77 Sn4 1.048 1.51 0.8 1.16", "78 Sn2 1.037 1.47 1.2 0.71", "79 Sn3 0.989 2.16 0.2 1.63", "80 Sn3 0.978 2.11 0.3 1.66", "81 Sn3 1.042 1.52 0.5 1.13", "82 Sn3 0.969 2.16 0.2 1.48", "83 Sn2 0.974 2.37 0.2 0.56", "84 Sn3 1.012 1.66 1.1 0.80", "85 Sn3 0.984 1.90 0.2 1.13", "86 Sn3 0.985 2.26 0.5 1.58", "87 Sn2 0.984 1.96 0.8 0.58", "88 Sn3 0.975 2.26 0.6 0.36", "89 Sn3 1.009 1.77 0.5 1.24", "91 Sn3 0.973 2.27 0.5 1.02", "92 Sn3 0.968 2.50 0.5 1.07", "93 Sn2 1.002 1.70 0.3 0.67", "95 Sn3 0.978 2.43 0.3 1.40", "96 Sn3 0.989 1.82 0.7 1.03", "97 Sn3 0.985 1.94 0.8 0.26", "98 Sn3 0.973 2.07 0.2 1.42", "99 Sn3 1.015 1.54 1.1 1.07", "100 Sn3 1.027 1.59 0.3 0.79", "101 Sn3 1.032 1.53 0.2 1.47", "102 Sn3 0.999 1.72 1.3 0.89", "104 Sn3 0.975 1.75 1.3 0.91", "105 Sn3 0.977 2.14 0.2 1.83", "106 Sn3 0.980 1.94 0.3 1.19", "107 Sn3 0.989 2.03 0.2 1.63", "108 Sn3 0.993 2.04 0.8 1.28", "109 Sn3 0.993 1.89 0.3 0.75", "110 Sn3 0.984 2.08 0.8 0.93", "111 Sn3 1.006 1.71 0.7 2.17", "112 Sn3 1.001 1.80 0.5 0.95", "113 Sn3 0.994 1.69 0.7 0.96", "114 Sn2 1.078 1.36 1.2 0.42", "115 Sn3 0.988 2.13 0.4 1.09", "116 Sn3 0.985 1.77 0.6 1.05", "117 Sn4 1.046 1.40 0.9 1.91", "118 Sn3 1.018 1.45 0.8 0.90", "119 Sn3 1.025 1.51 1.0 1.17", "120 Sn3 1.032 1.52 0.7 1.57", "121 Sn3 0.993 1.81 0.7 0.93", "122 Sn3 0.984 2.20 0.8 1.00", "123 Sn3 0.990 1.76 0.6 0.88", "124 Sn3 0.998 1.60 0.4 0.40", "125 Sn3 1.059 1.38 1.1 0.41", "126 Sn3 0.985 1.93 0.7 1.46", "127 Sn3 0.990 1.87 0.4 1.29", "128 Sn3 1.011 1.61 0.3 1.67", "129 Sn2 1.022 1.63 0.7 0.54", "130 Sn2 0.991 1.69 0.3 0.00", "131 Sn3 0.981 1.98 0.1 1.27", "133 Sn3 0.970 2.16 0.7 0.92", "134 Sn3 0.973 2.24 0.6 1.15", "135 Sn2 0.985 1.82 0.3 0.49", "137 Sn3 1.049 1.45 0.8 1.21", "138 Sn3 0.997 1.66 0.2 1.24", "139 Sn3 1.054 1.50 0.3 1.66", "141 Sn3 1.016 1.70 0.3 1.51", "142 Sn3 0.978 2.25 0.5 1.21", "143 Sn3 1.018 1.47 1.3 0.79", "144 Sn2 1.048 1.46 0.6 0.67", "145 Sn3 0.991 1.76 0.9 1.25", "146 Sn3 0.974 1.92 0.8 1.31", "147 Sn3 0.990 1.73 0.9 0.93", "148 Sn3 1.009 1.60 0.5 0.77", "149 Sn2 0.978 2.19 0.2 0.23", "150 Sn3 1.073 1.30 0.7 0.57", "151 Sn3 0.979 1.71 1.0 1.03", "152 Sn4 0.997 2.00 0.7 1.62", "153 Sn2 1.028 1.56 0.4 0.40", "154 Sn2 1.031 1.52 0.6 0.71", "155 Sn3 0.975 1.99 0.5 1.34"], "mean_eV": 1.08, "standard_deviation_eV": 0.42, "mean_by_metals_eV": {"Sn2": "0.51 at 13 sites", "Sn3": "1.16 at 79 sites", "Sn4": "1.56 at 3 sites"}}, "O_on_which_no_minimum_was_kept": {"Sn3": 8, "Sn2": 1}, "cell's_gap_eV": {"r²SCAN": 1.07, "HSE06": 2.07, "DD-PBE0": 2.85, "HISS": 3.06, "HSE06, relaxed": 2.15}, "lowest_at_charge_+1": [{"site": "O 130 (Sn2)", "its_metals_in_the_perfect_film_(and_how_many_O_each_has)": "Sn at 1.99 Å (6 O), Sn at 2.06 Å (5 O)", "hydrogen_is": "a hydroxyl", "hydrogen": [{"nearest_O_Å": 0.991, "next_O_Å": 1.69, "between_those_O_Å": 2.67, "nearest_O's_metals": "Sn at 2.09 Å (6 O), Sn at 2.25 Å (6 O)", "Bader_charge_e": 0.64}], "H's_wavenumbers_cm⁻¹": [3215, 1118, 886], "film's_change": {"furthest_move": "O by 0.26 Å"}, "atoms_within_3.5_Å_xyz": "H 0.00 0.00 0.00; O -0.67 0.40 0.61; O 0.97 -0.80 -1.13; Sn -2.48 -0.63 0.44; O -1.66 -1.76 -1.03; Sn -0.48 -0.10 2.80; O -1.30 0.61 -2.48; O 1.42 1.83 -1.71; O -1.32 -1.72 1.94; Sn -0.55 -1.29 -2.64; Sn 1.99 -2.52 -0.79; Sn 2.34 0.09 -2.35; O -0.37 1.95 2.72; O 1.25 -3.00 1.11", "formation_energy_eV": {"r²SCAN": -2.04, "HSE06": -1.97, "DD-PBE0": -1.64, "HISS": -1.73, "HSE06, relaxed": -1.9}}, {"site": "O 130 (Sn2)", "its_metals_in_the_perfect_film_(and_how_many_O_each_has)": "Sn at 1.99 Å (6 O), Sn at 2.06 Å (5 O)", "hydrogen_is": "a hydroxyl", "hydrogen": [{"nearest_O_Å": 0.993, "next_O_Å": 1.67, "between_those_O_Å": 2.66, "nearest_O's_metals": "Sn at 2.11 Å (6 O), Sn at 2.19 Å (6 O)", "Bader_charge_e": 0.64}], "H's_wavenumbers_cm⁻¹": [3164, 1133, 896], "film's_change": {"furthest_move": "O by 0.75 Å", "move_over_0.5_Å": "2 O", "bonds_broken": "2 Sn–O", "bonds_made": "1 Sn–O"}, "atoms_within_3.5_Å_xyz": "H 0.00 0.00 0.00; O -0.67 0.42 0.60; O 0.94 -0.76 -1.15; O -1.67 -1.72 -1.04; Sn -2.52 -0.57 0.41; Sn -0.53 -0.02 2.74; O -1.33 0.68 -2.50; O -1.38 -1.68 1.94; O 1.41 1.84 -1.76; Sn -0.57 -1.23 -2.66; Sn 1.96 -2.48 -0.83; Sn 2.33 0.13 -2.38; O -0.44 2.06 2.66; O 1.19 -3.04 1.06; O 3.14 -1.35 0.63", "formation_energy_eV": {"r²SCAN": -2.02, "HSE06": -1.94, "DD-PBE0": -1.61, "HISS": -1.66, "HSE06, relaxed": -1.88}}], "lowest_H⁻_at_charge_−1,_from_173_starts": [{"hydrogen_is": "H on metal", "hydrogen": [{"nearest_O_Å": 2.408, "its_metals": "Sn at 1.83 Å (5 O), Sn at 1.84 Å (4 O)", "Bader_charge_e": -0.4}], "H's_wavenumbers_cm⁻¹": [1699, 1101, 730], "film's_change": {"furthest_move": "O by 1.22 Å", "move_over_0.5_Å": "5 O and 1 Sn", "bonds_broken": "5 Sn–O", "bonds_made": "3 Sn–O"}, "atoms_within_3.5_Å_xyz": "H 0.00 0.00 0.00; Sn 0.44 -1.58 -0.81; Sn 0.64 0.67 1.59; O -2.38 0.36 0.10; O -0.12 1.60 -1.90; O 2.01 -1.52 0.55; O -0.61 -0.58 2.44; O 2.11 1.53 0.23; O -0.53 2.26 1.22; O 1.96 -0.48 -1.85; O -1.24 -2.48 -0.38; O -0.47 -1.09 -2.58; Sn 3.23 -0.02 -0.38; Sn 0.87 0.29 -3.30; Sn -2.53 2.26 0.60", "formation_energy_eV": {"r²SCAN": 0.63, "HSE06": 0.44, "DD-PBE0": 0.08, "HISS": -0.15, "HSE06, relaxed": 0.37}}, {"hydrogen_is": "H on metal", "hydrogen": [{"nearest_O_Å": 2.425, "its_metals": "Sn at 1.85 Å (4 O), Sn at 1.90 Å (5 O)", "Bader_charge_e": -0.42}], "H's_wavenumbers_cm⁻¹": [1583, 982, 700], "film's_change": {"furthest_move": "O by 1.20 Å", "move_over_0.5_Å": "3 O", "bonds_broken": "3 Sn–O", "bonds_made": "2 Sn–O"}, "atoms_within_3.5_Å_xyz": "H 0.00 0.00 0.00; Sn 0.07 0.60 1.75; Sn 0.25 -1.61 -0.99; O 1.83 -1.56 0.34; O -0.75 2.23 0.97; O -2.55 0.32 -0.04; O -0.30 1.49 -2.13; O -1.09 -0.80 2.33; O 1.76 -0.56 -2.06; O 2.05 1.82 -0.55; O -1.42 -2.48 -0.53; Sn 2.98 0.03 -0.58; O -0.66 -1.15 -2.78; O 1.91 0.61 2.41", "formation_energy_eV": {"r²SCAN": 0.79, "HSE06": 0.66, "DD-PBE0": 0.31, "HISS": 0.18, "HSE06, relaxed": 0.37}, "notes": ["Converging it again in HSE06 moved an atom by 0.7 Å, to another structure, whose energy is the one given."]}], "level_(+1/−1)_with_H⁻_alone_at_−1,_from_the_conduction_edge_eV": {"r²SCAN": 1.33, "HSE06": 1.2, "DD-PBE0": 0.86, "HISS": 0.79, "HSE06, relaxed": 1.13}, "methods_agree_on_its_sign": true, "lowest_hydroxyls_beside_two_trapped_electrons_at_charge_−1,_from_288_starts": [{"hydrogen_is": "a hydroxyl", "hydrogen": [{"nearest_O_Å": 1.034, "next_O_Å": 1.42, "between_those_O_Å": 2.44, "nearest_O's_metals": "Sn at 2.00 Å (6 O), Sn at 2.06 Å (4 O)", "Bader_charge_e": 0.65}], "trapped_electrons": {"in_a_bond_or_lone_pair_whose_level_is_mixed_with_r²SCAN's_highest_valence_state,_or_lies_under_it": "Sn with 4 O (and gains 0.65 e), Sn with 5 O (and gains 0.51 e)", "closest_of_those_metals": "Sn–Sn at 2.88 Å, against 3.40 in the perfect film"}, "H's_wavenumbers_cm⁻¹": [2382, 1421, 986], "film's_change": {"furthest_move": "O by 2.36 Å", "move_over_0.5_Å": "3 O", "bonds_broken": "4 Sn–O", "bonds_made": "3 Sn–O"}, "atoms_within_3.5_Å_xyz": "H 0.00 0.00 0.00; O 0.99 -0.20 0.21; O -1.38 0.31 0.00; Sn 1.13 0.40 2.18; O 0.50 2.13 1.22; Sn 1.59 -1.72 -0.96; Sn -1.44 2.26 0.43; O 0.99 1.49 -2.07; O -0.09 -2.69 -0.67; Sn -2.72 -1.15 0.25; O 0.66 -1.19 -2.73; O -1.61 2.60 -1.62", "formation_energy_eV": {"r²SCAN": -0.62, "HSE06": -0.84, "DD-PBE0": -1.19, "HISS": -1.29, "HSE06, relaxed": -0.88}, "notes": ["The film doesn't go back once this form is undone, but in r²SCAN stays 0.74 eV over where it began, which could hide a gain of its own."]}, {"hydrogen_is": "a hydroxyl", "hydrogen": [{"nearest_O_Å": 0.997, "next_O_Å": 1.61, "between_those_O_Å": 2.6, "nearest_O's_metals": "Sn at 2.00 Å (6 O), Sn at 2.42 Å (4 O)", "Bader_charge_e": 0.62}], "trapped_electrons": {"of_the_highest_filled_level": "Sn with 4 O has 34% (and gains 0.91 e)"}, "H's_wavenumbers_cm⁻¹": [3037, 1164, 910], "film's_change": {"furthest_move": "Sn by 1.70 Å", "move_over_0.5_Å": "2 Sn and 3 O", "bonds_broken": "2 Sn–O", "bonds_made": "2 Sn–O"}, "atoms_within_3.5_Å_xyz": "H 0.00 0.00 0.00; O -0.09 -0.01 0.99; O 0.03 -0.21 -1.59; Sn -1.35 -1.49 1.44; O -0.49 -2.59 -0.16; Sn 1.09 1.47 -1.97; O 2.24 -1.72 -0.21; Sn 0.74 -2.18 -1.68; O 2.70 0.94 -0.81; Sn 1.82 -0.76 2.27; O -0.85 2.66 1.35; O -2.96 -1.04 0.11; O 0.83 3.02 -0.93; O 0.23 -2.22 2.58; Sn -3.17 0.23 -1.38", "formation_energy_eV": {"r²SCAN": -0.52, "HSE06": -0.72, "DD-PBE0": -1.05, "HISS": -1.08, "HSE06, relaxed": -0.77}, "notes": ["Here, in r²SCAN, the highest filled level lies over the conduction edge or within 0.3 eV of it, so in a larger cell the band may take its electrons.", "The film doesn't go back once this form is undone, but in r²SCAN stays 0.57 eV over where it began, which could hide a gain of its own."]}, {"hydrogen_is": "a hydroxyl", "hydrogen": [{"nearest_O_Å": 0.984, "next_O_Å": 1.88, "between_those_O_Å": 2.85, "nearest_O's_metals": "Sn at 2.13 Å (6 O), Sn at 2.13 Å (6 O)", "Bader_charge_e": 0.61}], "trapped_electrons": {"of_the_highest_filled_level": "Sn with 5 O has 19% (and gains 0.74 e), Sn with 5 O has 11% (and gains 0.42 e)", "closest_of_those_metals": "Sn–Sn at 2.93 Å, against 3.50 in the perfect film"}, "H's_wavenumbers_cm⁻¹": [3384, 1071, 927], "film's_change": {"furthest_move": "O by 2.02 Å", "move_over_0.5_Å": "7 O and 2 Sn", "bonds_broken": "10 Sn–O", "bonds_made": "8 Sn–O"}, "atoms_within_3.5_Å_xyz": "H 0.00 0.00 0.00; O -0.82 -0.29 -0.45; O 1.60 0.24 0.95; O -0.20 -1.34 2.04; O 0.82 0.49 -2.29; Sn -0.05 -1.35 -2.13; Sn -1.41 1.26 -1.79; O 1.25 -2.22 -0.93; O -0.66 2.64 -0.70; Sn 0.54 0.51 2.76; O -1.46 0.90 2.29; Sn -2.16 -1.06 1.87; Sn 2.86 -1.32 0.11; Sn 2.42 2.06 0.46; O -2.93 -1.66 0.09; O 0.95 2.47 2.13; O -1.57 -0.34 -3.04; O 3.36 0.33 -0.90", "formation_energy_eV": {"r²SCAN": -0.44, "HSE06": -0.78, "DD-PBE0": -1.13, "HISS": -1.34, "HSE06, relaxed": -0.84}, "notes": ["The film doesn't go back once this form is undone, but in r²SCAN stays 0.22 eV over where it began, which could hide a gain of its own."]}], "that_level_with_the_lower_of_H⁻_and_a_hydroxyl_beside_two_trapped_electrons_eV": {"r²SCAN": 0.71, "HSE06": 0.57, "DD-PBE0": 0.23, "HISS": 0.19, "HSE06, relaxed": 0.51}, "methods_agree_on_that_one's_sign": true, "notes": ["The defect was undone at 26 minima of charge +1, and the film gained under 0.05 eV at each."], "run_times": ["rough r²SCAN relaxations of a search, in our DFT code, 159 runs (156 to 157 atoms): 75 to 3,916 s each on 4 vCPUs (AMD EPYC, AMD EPYC 9755, Intel Xeon).", "r²SCAN single points at the search's sites, with the search for lower states, in our DFT code, 5 runs (157 atoms): 12 to 126 s each on one H100.", "r²SCAN relaxation and single point, in our DFT code, 13 runs (156 to 157 atoms): 146 to 427 s each on 8 vCPUs (AMD EPYC, AMD EPYC 9755, Intel Xeon).", "single points in HSE06, DD-PBE0, HISS, with the search for lower states, in our DFT code, 18 runs (156 to 157 atoms): 34 to 93 s each on one H100.", "HSE06 relaxation and single point, in our DFT code, 10 runs (156 to 157 atoms): 19 to 34 s each on one H100.", "single points in r²SCAN, HSE06, DD-PBE0, HISS, with the search for lower states, in our DFT code (156 atoms): 102 s on one H100.", "single points in HSE06, with the search for lower states, in our DFT code (156 atoms): 34 s on one H100.", "the whole cell's rough r²SCAN force constants, by finite differences, in our DFT code, 12 runs (157 atoms): 98 to 148 s each on one H100.", "r²SCAN saddle search and single point, in our DFT code, 8 runs (157 atoms): 241 to 405 s each on 8 vCPUs (AMD EPYC 9755).", "HSE06 saddle search and single point, in our DFT code, 8 runs (157 atoms): 25 to 58 s each on one H100.", "the molecule H₂ in each method, in our DFT code (2 atoms): 61 s on one H200.", "r²SCAN force constants by finite differences, in our DFT code, 9 runs (157 atoms): 180 to 508 s each on 8 vCPUs (AMD EPYC, AMD EPYC 9755, Intel Xeon)."]}